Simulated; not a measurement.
{"reaction": "[MoO2Cl2]2 → 2 MoO2Cl2", "what": "Splitting the dimer of dichlorodioxomolybdenum, in the gas", "about": "Each species is calculated as one uncharged molecule in vacuum, in its lowest form found, whatever its form in a real solid, liquid or vapour. Molecules are chosen to fill series, and some have never been made.", "series": ["Splitting the dimer of MO2Cl2, in the gas"], "method": {"program": "The DFT code, in Gaussian basis sets, with all electrons and scalar relativity (X2C).", "structures": "Shapes, conformers and spins were searched with the learned potential OrbMol-v2. The lowest few of each spin were then relaxed in PBE0-D3(BJ), which also gave the harmonic vibrations. That used x2c-TZVPPall on C and H, and the energies' basis on other atoms.", "energies": "Single points on those structures, each with a search for lower electronic states, in x2c-TZVPPall (quadruple zeta from K on) with added diffuse functions, and with no counterpoise correction. Open shells are unrestricted, and so is a singlet where that lowers it. Each species has the spin that is lowest in ωB97M-V, which is the main method. ωB97M(2) is a double hybrid.", "CCSD(T)": "On restricted Hartree–Fock orbitals, in x2c-TZVPPall, plus MP2's change on going to x2c-QZVPPall with added diffuse functions. Hf to Hg instead have cc-pwCVTZ-PP and cc-pwCVQZ-PP, with core potentials. The valence is correlated, with any shells just under it, and the rest is frozen. It isn't extrapolated to a complete basis.", "thermal_terms": "An ideal gas at 1 bar, of rigid rotors with PBE0-D3(BJ)'s unscaled harmonic vibrations. The entropy of modes under about 100 cm⁻¹ is damped by Grimme's formula. Only one conformer counts, so entropies and free energies of floppy molecules are rough. All the methods share these terms, and the spin–orbit shift.", "charges_and_bond_orders": "Intrinsic charges and spin populations come from the DFT code's own form of intrinsic atomic orbitals, and bond orders are Wiberg–Mayer indices in similar orbitals.", "spin_orbit_coupling": "Its shift is that of self-consistent two-component PBE0, in a triple-zeta basis with spin–orbit core potentials on heavy atoms. A light degenerate radical has its first-order lowering instead, and a free F, Cl or Br atom has its hydride's shift plus that lowering (an atom's from the DFT code's built-in PBE atom)."}, "check_against_measurements": "This reaction counts as unchecked, as the check had too few cases like it. On 20 measured enthalpies of splitting dimers (halides of Li, Na, K, Al, Ga, In, Sn and Fe, and Al2Me6), ωB97M-V is off by a mean of 5 kJ/mol (3.1%), and passes the marks that were set beforehand.", "check_of_the_search": "Of 139 random reactions that were searched again, with 2.5 times the effort and other random starts, 0 of 263 species and 2 of 32 saddles came out over 4 kJ/mol lower. The largest fall in a barrier was 41 kJ/mol (13%). The reaction enthalpies moved by a mean of 0.1 kJ/mol (0.04%). That leaves out 1 whose repeat hadn't ended.", "products_less_reactants": {"enthalpy_at_298_K_kJ_per_mol": {"ωB97M-V": 23.1, "PBE0-D3(BJ)": 23.9, "r²SCAN-D4": 24.9, "ωB97M(2)": 24.6, "CCSD(T)": 26.9}, "agreement": "The 5 values agree on its sign. They span 4 kJ/mol, or 17% of ωB97M-V's.", "its_parts_kJ_per_mol": {"ωB97M-V electronic energy": 28.0, "spin–orbit shift": 0.0, "PBE0-D3(BJ) zero-point energy": -2.1, "heating to 298 K": -2.8}, "PBE0-D3(BJ)_entropy_at_298_K_J_per_mol_K": 167, "ωB97M-V_Gibbs_energy_at_1_bar_kJ_per_mol": {"298 K": -27, "500 K": -65, "700 K": -103}, "D3(BJ)_dispersion's_part_of_PBE0's_value_kJ_per_mol": 21.9}, "ceilings_on_the_rate": {"method": "A rough ceiling, as no path was searched: the equilibrium constant, times the rate at which the two products would rejoin if every collision of hard spheres 5 Å across did so, and at most kT/h. A barrier to rejoining, a change of spin or the need to line up makes the real rate lower, perhaps by powers of ten. It's the forward rate alone, in the high-pressure limit, so a small molecule at a reactor's pressure can be far slower, and a surface far faster. The rates aren't checked against measurements, and an error of 10 kJ/mol changes one 8-fold at 300 °C. The methods share their entropies, whose error can be tenfold too, and isn't in the spread.", "200 °C": "In every method it's at the cap that kT/h sets, 10^13.0 per s, so the energies don't limit it.", "300 °C": "In every method it's at the cap that kT/h sets, 10^13.1 per s, so the energies don't limit it.", "400 °C": "In every method it's at the cap that kT/h sets, 10^13.1 per s, so the energies don't limit it."}, "species": [{"species": "[MoO2Cl2]2", "name": "dichlorodioxomolybdenum dimer", "formula": "Cl4Mo2O4", "spin": "singlet", "starts_relaxed": {"by the learned potential": 48, "by DFT, until clearly higher": 4}, "in_PBE0-D3(BJ)": {"bonds_to_the_centre": [{"ligand": "O", "count": 2, "distances_Å": {"Mo–O": 1.655}, "bond_order": 1.92, "relaxed_force_constant_N_per_m": 880, "ligand's_intrinsic_charge_e": -0.43}, {"ligand": "O", "count": 2, "distances_Å": {"Mo–O": 1.675}, "bond_order": 1.78, "relaxed_force_constant_N_per_m": 701, "ligand's_intrinsic_charge_e": -0.52}, {"ligand": "Cl", "count": 4, "distances_Å": {"Mo–Cl": 2.243}, "bond_order": 0.86, "relaxed_force_constant_N_per_m": 271, "ligand's_intrinsic_charge_e": -0.31}], "angles_degrees": {"Cl–Mo–Cl": [116], "Cl–Mo–O": [106, 111], "O–Mo–O": [106]}, "distance_between_the_centres_Å": 3.82, "bond_order_between_the_centres": 0.0, "centre's_charge_e": {"intrinsic": 1.57, "Bader": 2.5}, "dipole_moment_D": 0.0, "highest_filled_level_eV": -9.86, "orbital_gap_eV": 5.91, "zero_point_energy_kJ_per_mol": 51.3, "entropy_at_298_K_J_per_mol_K": 509, "strongest_harmonic_infrared_bands_[cm⁻¹,km/mol]": [[164, 29], [448, 47], [469, 214], [1007, 570], [1072, 209]], "atoms_Å": "Mo 0.000 0.000 0.000; O -0.160 1.429 -0.819; O -1.331 -0.919 -0.432; Cl 1.903 -0.933 -0.736; Cl -0.051 0.522 2.181; Mo -1.240 -3.490 0.932; O -1.085 -4.916 1.758; O 0.099 -2.577 1.352; Cl -3.131 -2.540 1.676; Cl -1.207 -4.024 -1.246"}}, {"species": "MoO2Cl2", "name": "dichlorodioxomolybdenum", "formula": "Cl2MoO2", "spin": "singlet", "starts_relaxed": {"by the learned potential": 16, "by DFT, until clearly higher": 3}, "in_PBE0-D3(BJ)": {"bonds_to_the_centre": [{"ligand": "O", "count": 2, "distances_Å": {"Mo–O": 1.66}, "bond_order": 1.88, "relaxed_force_constant_N_per_m": 878, "ligand's_intrinsic_charge_e": -0.46}, {"ligand": "Cl", "count": 2, "distances_Å": {"Mo–Cl": 2.246}, "bond_order": 0.85, "relaxed_force_constant_N_per_m": 282, "ligand's_intrinsic_charge_e": -0.33}], "angles_degrees": {"Cl–Mo–Cl": [111], "Cl–Mo–O": [110], "O–Mo–O": [107]}, "centre's_charge_e": {"intrinsic": 1.57, "Bader": 2.49}, "dipole_moment_D": 1.17, "highest_filled_level_eV": -9.98, "orbital_gap_eV": 6.18, "zero_point_energy_kJ_per_mol": 24.6, "entropy_at_298_K_J_per_mol_K": 338, "strongest_harmonic_infrared_bands_[cm⁻¹,km/mol]": [[243, 3], [447, 30], [462, 118], [1036, 182], [1073, 121]], "atoms_Å": "Mo 0.000 0.000 0.000; O -0.266 -1.165 -1.152; O -1.480 0.655 0.369; Cl 0.886 -0.942 1.836; Cl 1.343 1.594 -0.836"}}], "notes_on_the_results": {"remarks": ["The lowest dimer found is a loose pair, with no bonded bridge."]}, "run_times": ["search over shapes, conformers and spins, with the learned potential OrbMol-v2, 2 runs (5 to 10 atoms): 15 to 85 s each on 4 vCPUs (AMD EPYC).", "PBE0-D3(BJ) relaxations and vibrations, in the DFT code (10 atoms): 741 s on 8 vCPUs (AMD EPYC).", "single points in four functionals, with PBE0's charges and bond orders, in the DFT code (10 atoms): 89 s on 8 vCPUs (AMD EPYC).", "PBE0-D3(BJ) relaxations and vibrations, in the DFT code (5 atoms): 180 s on 4 vCPUs (AMD EPYC).", "single points in four functionals, with PBE0's charges and bond orders, in the DFT code (5 atoms): 33 s on 4 vCPUs (AMD EPYC).", "PBE0 single points without and with spin–orbit coupling, in the DFT code (10 atoms): 12 s on 8 vCPUs (AMD EPYC).", "CCSD(T) in a triple-zeta basis, and MP2 in a quadruple-zeta one, in the DFT code (10 atoms): 643 s on 16 vCPUs (AMD EPYC).", "PBE0 single points without and with spin–orbit coupling, in the DFT code (5 atoms): 7 s on 4 vCPUs (AMD EPYC).", "CCSD(T) in a triple-zeta basis, and MP2 in a quadruple-zeta one, in the DFT code (5 atoms): 23 s on 8 vCPUs (AMD EPYC)."]}